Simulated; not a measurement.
{"property": "XPS core-level shifts at a defect", "host": "crystalline InGaZnO₄, with Ga and Zn ordered in rows", "formula": "InGaZnO4", "space_group": "P2/m", "defect": "S on a site of O", "symbol": "S_O(0)", "charge": 0, "series": ["Core-level shifts of the host's atoms around a guest on a site of O in crystalline InGaZnO₄, with Ga and Zn ordered in rows"], "method": "Every value is calculated by DFT, and not measured, in the plane-wave PAW program VASP 6.6.1. The cell has 168 sites, on a lattice from r²SCAN in our DFT code, with one mean-value k-point, a cutoff of 410 eV, a finer grid for the density than usual and the PAW files Ga_d_GW, In_d, O, S_GW and Zn. The start is the lowest state of this charge in an earlier search of many sites, shapes and spins, in r²SCAN and HSE06. Its relaxation is in the meta-GGA r²SCAN, as a closed shell. That state's bonds, charges and core levels are used to choose at most three atoms, within 5.5 Å of the defect. On that structure, r²SCAN, the screened hybrid HSE06 and the GGA PBEsol give each one's binding energy as the difference of two total energies (ΔSCF), without and with a whole core hole. Its electron leaves the cell, the valence electrons relax, and the atoms and the other core electrons are held. The hole has no spin, and there is no spin–orbit coupling. Such an energy holds a constant of the PAW file, so only its shift is given, from a reference in the same supercell. Our own code aligns each cell with the perfect one by its far atoms' core levels, and takes out the potential of a charged defect's images, as Kumagai and Oba's point charges (Phys. Rev. B 89, 195205) in the crystal's calculated static permittivity. Bader charges are from critic2, with the smooth valence density summed in the whole density's basins, so they can differ from all-electron ones. The warm-ups start from neutral atoms' density, which in a charged cell draws a harmless warning from VASP's mixer (BRMIX).", "definitions": "A positive shift is to a higher binding energy. It's that between two peaks of one sample, with one Fermi level, in the limit of few defects. A defect that moves the Fermi level also moves all the peaks together, which isn't counted. A charged defect's own potential is counted, with no screening by free carriers or by a nearby defect of the other sign. The initial-state part is from the Kohn–Sham core level in the ground state, and the screening part is the rest, which is negative where the electrons screen the hole better than at the reference. The final state is the one that an SCF with a closed shell reached, and there are no satellites, widths or intensities. Few atoms lie beside a dilute defect, so a shift doesn't show that its peak could be seen. A small v is a vacancy.", "lab_check": "This method missed its lab check, whose mark was a mean miss of 25%. On 36 shifts of a host's atom with one or two known bonds changed, r²SCAN's mean miss was 0.63 eV, or 56% of the measured shifts' mean size (59% in HSE06 and 52% in PBEsol). Of the 34 that were measured at 0.3 eV or more, it gave 33 the right sign and 1 almost no shift, but it gave the smaller shift of Si–H in silicon the wrong sign. All are lines of O, C, Si, Ge or As, so no metal's line was checked, and none was measured at a lone defect in a bulk crystal. They are of the same bond at a surface, at an interface or in a film, where its strain, screening and charge differ. Our shift was too large in 13 of the 14 where our defect was charged (mostly O–H), and too small in 15 of the 22 where it was neutral. On 6 shifts between two forms of a guest, mostly in heavily doped or implanted samples, r²SCAN's mean miss was 2.55 eV (89%), with every sign right. Most of that miss is from two shifts in SiO₂ between forms of opposite charge, which it made about 2.5 times too large.", "known_error": "In our tests in r²SCAN, a cell about twice as large moved 35 shifts at 16 charged defects by a mean 0.02 eV (1.5% of their mean size) and at most 0.08, and 12 shifts at 6 neutral ones by a mean 0.04 eV (6%) and at most 0.15, at a deep defect in silicon. A cutoff of 600 eV with harder PAW files for the light elements moved 20 shifts by a mean 0.01 eV (0.7%). Like atoms' core levels in the perfect cells differ by up to 0.04 eV, and mostly by under 0.01, so a shift of under 0.1 eV means little. Searching 47 defects again, with three times the random moves, found a state that was over 0.1 eV lower at 5 of their 154 stable charges (3%), all in oxides.", "notes": ["S's own line isn't given, as this defect is the reference for S's other forms in this crystal."], "lines": [{"line": "In 3d", "atom": "In3", "which": "the In whose bonds the defect changes most, or one of several such, which is on or near a site of its own, 2.5 Å from the nearest part of the defect", "neighbours_in_r²SCAN": "5 O at 2.13 to 2.26 Å and 1 S at 2.46 Å", "Bader_charge_in_r²SCAN_e": 1.86, "against": "the line of In on the same kind of site in the perfect crystal", "shift_eV": {"r²SCAN": -0.01, "HSE06": -0.02, "PBEsol": -0.01}, "shift_from_the_mean_line_of_all_its_sites_eV": {"r²SCAN": 0.01, "HSE06": 0.0, "PBEsol": 0.01}, "agreement_between_methods": "The three methods agree that it's within 0.1 eV of zero. They span 0.01 eV.", "parts_in_r²SCAN_eV": {"initial_state": 0.13, "screening": -0.14}, "alignment_and_images_included_in_r²SCAN_eV": 0.06, "reference_sites_in_r²SCAN": [{"share": 0.5, "neighbours": "6 O at 2.17 to 2.23 Å", "Bader_charge_e": 1.94, "shift_from_the_mean_eV": -0.03}, {"is_this_atom's": true, "share": 0.5, "neighbours": "6 O at 2.15 to 2.21 Å", "Bader_charge_e": 1.94, "shift_from_the_mean_eV": 0.03}]}, {"line": "O 1s", "atom": "O17", "which": "of the O at and around the defect, the one with the largest initial-state shift, which is on or near a site of its own, 4.2 Å from the nearest part of the defect", "neighbours_in_r²SCAN": "2 Ga at 1.92 to 1.93 Å and 2 Zn at 2.03 Å", "Bader_charge_in_r²SCAN_e": -1.31, "against": "the line of O on the same kind of site in the perfect crystal", "shift_eV": {"r²SCAN": 0.27, "HSE06": 0.28, "PBEsol": 0.26}, "shift_from_the_mean_line_of_all_its_sites_eV": {"r²SCAN": 0.34, "HSE06": 0.34, "PBEsol": 0.35}, "agreement_between_methods": "The three methods agree on the sign. They span 0.02 eV, or 7% of their mean size.", "parts_in_r²SCAN_eV": {"initial_state": 0.23, "screening": 0.04}, "alignment_and_images_included_in_r²SCAN_eV": 0.06, "reference_sites_in_r²SCAN": [{"is_this_atom's": true, "share": 0.25, "neighbours": "2 Ga at 1.88 to 2.15 Å and 2 Zn at 1.97 to 1.98 Å", "Bader_charge_e": -1.3, "shift_from_the_mean_eV": 0.07}, {"share": 0.25, "neighbours": "2 Ga at 1.89 to 1.90 Å and 2 Zn at 1.99 to 2.34 Å", "Bader_charge_e": -1.3, "shift_from_the_mean_eV": 0.27}, {"share": 0.25, "neighbours": "1 Zn at 1.98 Å and 3 In at 2.15 to 2.17 Å", "Bader_charge_e": -1.28, "shift_from_the_mean_eV": -0.24}, {"share": 0.25, "neighbours": "1 Ga at 1.94 Å and 3 In at 2.21 to 2.23 Å", "Bader_charge_e": -1.3, "shift_from_the_mean_eV": -0.1}]}, {"line": "Ga 2p", "atom": "Ga2", "which": "the Ga whose bonds the defect changes most, or one of several such, which is on or near a site of its own, 2.2 Å from the nearest part of the defect", "neighbours_in_r²SCAN": "4 O at 1.91 to 1.93 Å and 1 S at 2.23 Å", "Bader_charge_in_r²SCAN_e": 1.83, "against": "the line of Ga in the perfect crystal", "shift_eV": {"r²SCAN": 0.05, "HSE06": 0.04, "PBEsol": 0.05}, "agreement_between_methods": "The three methods agree that it's within 0.1 eV of zero. They span 0.01 eV.", "parts_in_r²SCAN_eV": {"initial_state": 0.25, "screening": -0.2}, "alignment_and_images_included_in_r²SCAN_eV": 0.06, "reference_sites_in_r²SCAN": [{"neighbours": "5 O at 1.88 to 2.15 Å", "Bader_charge_e": 1.93}]}], "structure_in_r²SCAN": {"shape": "One S lies on a 4-fold site of O, with 1 Ga at 2.23 Å and 3 In at 2.46 to 2.47 Å. The site of O that holds S is of kind 4 of 4, which has 1 Ga at 1.94 Å and 3 In at 2.21 to 2.23 Å in the perfect crystal.", "largest_force_eV_per_Å": 0.03, "triplet_above_the_closed_shell_at_this_structure_and_k_point_eV": 2.63, "nearest_and_most_shifted_atoms": {"columns": "atom, x, y and z (Å from the defect's middle), Bader charge (e), and initial-state shift (eV; Ga 2p, In 3d and O 1s) from its own site in the perfect crystal, or for one of the defect's own atoms from its reference", "rows": ["S1 0.000 0.000 0.000 -0.98 –", "Ga2 0.021 0.012 2.233 +1.83 +0.25", "In3 1.749 -0.985 -1.414 +1.86 +0.13", "In4 0.020 2.010 -1.412 +1.86 +0.12", "In5 -1.736 -1.002 -1.442 +1.86 +0.11", "O6 1.671 -0.981 2.225 -1.30 +0.03", "O7 -0.022 1.936 2.230 -1.30 +0.03", "O8 -1.631 -0.935 2.320 -1.29 +0.06", "O9 0.027 -1.942 -2.331 -1.28 -0.04", "O10 -1.670 0.998 -2.330 -1.28 -0.05", "O11 1.718 0.993 -2.421 -1.30 -0.01", "O12 -1.616 2.879 -0.106 -1.31 -0.06", "O13 1.687 -2.839 -0.117 -1.31 -0.06", "O14 1.644 2.878 -0.226 -1.28 -0.07", "O15 3.321 -0.017 -0.234 -1.28 -0.04", "O16 -1.701 -2.862 -0.266 -1.28 -0.07", "O17 -0.018 -0.012 4.162 -1.31 +0.23", "O18 3.381 -1.930 -2.395 -1.30 +0.14", "O19 1.637 -2.901 4.052 -1.30 -0.17", "O20 -1.700 2.863 4.061 -1.30 -0.17", "O21 -1.581 -2.844 4.170 -1.30 -0.15", "O22 -3.256 0.049 4.181 -1.30 -0.15", "O23 1.774 2.918 4.168 -1.30 -0.14"]}, "primitive_cell_Å": ["6.6346 0.0248 0.0275", "-1.6479 2.8543 0.0000", "1.6985 0.9806 8.6074"], "supercell_matrix": [[-2, -3, 1], [0, 3, -1], [-1, -3, -1]], "nearest_image_Å": 13.2}, "run_times": ["r²SCAN relaxation in VASP, with core levels and a triplet's single point (168 atoms): 1,944 s on 16 vCPUs (AMD EPYC).", "r²SCAN relaxation of the perfect cell in VASP, with core levels (168 atoms): 1,183 s on 16 vCPUs (AMD EPYC).", "r²SCAN single point in VASP, and its Bader charges in critic2, 2 runs (168 atoms): 532 to 760 s each on 16 vCPUs (AMD EPYC).", "r²SCAN single points without a core hole and with each, in VASP, from a semilocal warm-up, 4 runs (168 atoms): 829 to 4,280 s each on 16 vCPUs (AMD EPYC, Intel Xeon).", "HSE06 single point without a core hole, in VASP, from a semilocal warm-up, 2 runs (168 atoms): 3,077 to 3,777 s each on 16 vCPUs (AMD EPYC).", "HSE06 single point with a core hole, in VASP, from a semilocal warm-up, 10 runs (168 atoms): 2,656 to 3,810 s each on 16 vCPUs (AMD EPYC, Intel Xeon).", "PBEsol single points without a core hole and with each, in VASP, from a semilocal warm-up, 4 runs (168 atoms): 487 to 3,202 s each on 16 vCPUs (AMD EPYC, Intel Xeon).", "PBEsol single point without a core hole, in VASP, from a semilocal warm-up (168 atoms): 293 s on 16 vCPUs (AMD EPYC)."]}